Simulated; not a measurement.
{"series": "Knocking Br, kicked with any ligands of its own, off bare Cu(110), along the normal, after a modification (added Br)", "what_changes": "the coverage, and with it the site", "about": "These values are gathered from the members' own records, and the series may have further members that aren't given here. A pair of members is compared in the methods that have both. The methods disagree on it if two put it in opposite orders, each by more than any stated margin, and it's otherwise too close to tell if one is within that margin. Signs are counted likewise. A percentage is null where the mean size is within the margin. Agreement between methods doesn't show that they're right.", "quantities": [{"quantity": "the least kick that takes it off, in eV", "methods_and_checks": ["Molecular dynamics in r²SCAN in VASP, on few k-points, with each threshold found to within 3%. Where surfaces are compared, each has one site, chosen for its few bonds to the host, and beside a foreign atom if any is. It needn't be the easiest site. A group's atoms all get the same velocity, and the threshold for a recoil of just one of them could be quite different. A sample was searched again in other functionals. Three thresholds in r²SCAN were checked against electron-beam damage. A threshold's largest part is the energy to free an atom, which was checked by 24 elements' cohesive energies, without zero-point or spin–orbit terms. In r²SCAN those are a mean of 0.36 eV (6%) off, and the differences between elements 0.51 eV (25%), of which 94% have the right sign. The three thresholds meet the marks that were set beforehand, but those differences miss theirs, of 20%, so a comparison between elemental solids is rough."], "members": [{"member": "1 in the cell, or 1.4 per nm²: Br from atom 64, with 2 bonds to Cu", "note": "Its own record lists doubts.", "r²SCAN": 3.72}, {"member": "2 in the cell, or 2.8 per nm²: Br from atom 64, with 2 bonds to Cu", "r²SCAN": 3.78}, {"member": "4 in the cell, or 5.6 per nm²: Br from atom 64, with 2 bonds to Cu", "note": "Its own record lists doubts.", "r²SCAN": 3.84}, {"member": "6 in the cell, or 8.4 per nm²: Br from atom 66, with 2 bonds to Cu", "note": "Its own record lists doubts.", "r²SCAN": 3.28}, {"member": "8 in the cell, or 11.2 per nm²: Br from atom 69, with 2 bonds to Cu", "r²SCAN": 4.36}, {"member": "12 in the cell, or 16.7 per nm²: Br from atom 75, with 2 bonds to Cu", "note": "Its own record lists doubts.", "r²SCAN": 4.23}]}, {"quantity": "the frozen removal energy, in eV", "methods_and_checks": ["In VASP, on few k-points. The energy to take the kicked atoms far away with every atom frozen, theirs and the slab's, as single points on the r²SCAN structure. The slab and the free atoms are each neutral, and each the lowest that a few starting spins led to. The other methods start from r²SCAN's electronic states, and only rVV10 has long-range dispersion. Nothing relaxes, so it's more than a desorption energy. It can't be measured."], "members": [{"member": "1 in the cell, or 1.4 per nm²: Br from atom 64, with 2 bonds to Cu", "note": "Its own record lists doubts.", "r²SCAN": 3.44, "r²SCAN+rVV10": 3.6, "PBEsol": 3.54, "RPBE": 2.84}, {"member": "2 in the cell, or 2.8 per nm²: Br from atom 64, with 2 bonds to Cu", "r²SCAN": 3.43, "r²SCAN+rVV10": 3.6, "PBEsol": 3.54, "RPBE": 2.79}, {"member": "4 in the cell, or 5.6 per nm²: Br from atom 64, with 2 bonds to Cu", "note": "Its own record lists doubts.", "r²SCAN": 3.37, "r²SCAN+rVV10": 3.57, "PBEsol": 3.48, "RPBE": 2.7}, {"member": "6 in the cell, or 8.4 per nm²: Br from atom 66, with 2 bonds to Cu", "note": "Its own record lists doubts.", "r²SCAN": 2.96, "r²SCAN+rVV10": 3.22, "PBEsol": 3.18, "RPBE": 2.17}, {"member": "8 in the cell, or 11.2 per nm²: Br from atom 69, with 2 bonds to Cu", "r²SCAN": 3.7, "r²SCAN+rVV10": 3.84, "PBEsol": 3.9, "RPBE": 3.1}, {"member": "12 in the cell, or 16.7 per nm²: Br from atom 75, with 2 bonds to Cu", "note": "Its own record lists doubts.", "r²SCAN": 2.91, "r²SCAN+rVV10": 3.09, "PBEsol": 3.22, "RPBE": 2.33}], "agreement": {"margin": 0.1, "all methods": {"on_each_member's_sign": {"agree": 6, "disagree": 0}, "on_each_pair's_order": {"agree": 11, "disagree": 1, "too_close_to_tell": 3}}, "r²SCAN+rVV10 against r²SCAN": {"on_each_member's_sign": {"agree": 6, "disagree": 0}, "on_each_pair's_order": {"agree": 11, "disagree": 0, "too_close_to_tell": 4}, "mean_difference": 0.185, "mean_absolute_difference_as_percent_of_the_mean_size": 5.6, "mean_absolute_difference_in_changes_between_members_as_percent_of_their_mean_size": 13.4}, "PBEsol against r²SCAN": {"on_each_member's_sign": {"agree": 6, "disagree": 0}, "on_each_pair's_order": {"agree": 11, "disagree": 0, "too_close_to_tell": 4}, "mean_difference": 0.175, "mean_absolute_difference_as_percent_of_the_mean_size": 5.3, "mean_absolute_difference_in_changes_between_members_as_percent_of_their_mean_size": 27.0}, "RPBE against r²SCAN": {"on_each_member's_sign": {"agree": 6, "disagree": 0}, "on_each_pair's_order": {"agree": 11, "disagree": 0, "too_close_to_tell": 4}, "mean_difference": -0.647, "mean_absolute_difference_as_percent_of_the_mean_size": 19.6, "mean_absolute_difference_in_changes_between_members_as_percent_of_their_mean_size": 23.9}}}]}